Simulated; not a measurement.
{"conductor": "NiSi (MnP type)", "space_group": "Pnma", "boundary": "(111) twin boundary", "disorientation_deg": 83, "guest": "Cl in place of Si", "series": ["The resistance that guests add to the (111) twin boundary of NiSi (MnP type)", "The resistance that Cl adds to conductors' grain boundaries"], "method": "Landauer transmission at zero bias between two semi-infinite perfect crystals, from plane-wave PAW DFT in our DFT code, in r²SCAN, PBEsol and LAK (the meta-GGA of Lebeda, Aschebrock and Kümmel), all on one structure. The junction's potential comes from a slab of 160 atoms, with about 15 Å or more of each crystal, k-points that span 38 Å or more, a Gaussian smearing of 0.1 eV and no search for lower electronic states. Each crystal's potential comes from a bulk run of its own. The plane waves fade out smoothly around 480 eV in r²SCAN, 390 eV in PBEsol and 570 eV in LAK. The conductance per area, G, is averaged over the electrons' energies at 300 K, with the atoms at rest, and is summed over 627 inequivalent k-points in r²SCAN, which the program refined. With G₁ and G₂ the perfect crystals' ballistic conductances, the specific resistance is 1/G − (1/G₁ + 1/G₂)/2, a formula that takes the arriving electrons' directions to be randomised. 1 fΩ m² is 10⁻¹⁵ Ω m². Those sizes and methods are of the cell with 2.63 guests per nm². The clean boundary has the same cutoffs, in its own repeat.", "structure_found_by": "The clean boundary is flat, ordered and at 0 K. 1,863 trials on interatomic potentials, ranked by the learned potential PET-MAD, proposed its forms, at the crystal's own composition. r²SCAN relaxed the best in a periodic bicrystal, whose boundaries are about 13 Å apart, and this is the lowest that ended soundly, or the simplest that ties with it. It was then set between two perfect crystals at r²SCAN's lattice, which were held at the offset of that bicrystal's grains, and r²SCAN relaxed the 20 Å between them again, in a slab with about 7 Å or more of each. At 0.88 guests per nm², a learned potential proposed the guest's sites, r²SCAN relaxed 6 of them, and the lowest sound one was taken. Each denser cell starts from that site in a smaller repeat, with no new search, so it needn't be the lowest form at its coverage, and whether it would form wasn't calculated. Every cell was relaxed as a bicrystal with guests at one of its two boundaries, whose grains could part and slide, and then between perfect crystals as the clean one was. The guests are an ordered array, and not a random one. The dilute guest had no moment over 0.1 μB, so no cell has spin.", "tests": "On 15 ordered grain boundaries in 11 conductors, 25 Å of each crystal in the slab changed the resistance by at most 0.5%. Relaxing a region about 10 Å thicker around each of those boundaries changed its resistance by at most 2%. As a second code, SIESTA with TBtrans repeated 200 of our smaller ordered boundaries in PBEsol, on the same structures and by the same formula. Of those, 95 had a guest, and 183 were drawn at random. It gave no result on 2 more. Our DFT code's whole resistance differed from SIESTA's by a median 1.3%, and by at most 20%. In seven null tests, in which the guest was the host's own atom in a shaken supercell, the resistance came within 1.5% of the clean boundary's, and our margin for a real change is twice that. Without the refined run, what the guests add in the main method moved by a median 0.2% of the clean boundary's resistance, and by at most 3%, in 51 cells of 19 cases. A null test at copper's coherent twin was then 3.6% off, so without that run the margin is 7% at a boundary that reflects under a tenth.", "lab_check": "We found no usable measurement of what a known amount of an impurity adds to a boundary's resistance. On elemental metals' clean boundaries this method missed its lab check, as in earlier studies, since real polycrystals resisted up to several times as much.", "the_dilute_site": {"about": "In r²SCAN, PBEsol and RPBE, on r²SCAN's structures, scaled to each method's lattice, at a fixed length and at 0 K. A negative energy favours the boundary over the guest's lowest such site in the bulk. In 20 tests, twice the area moved such an energy by about 0.04 eV on average (3 to 6% of the mean size), and by 0.2 eV at most. The lab check above isn't of these energies.", "sort": "in place of Si", "distance_from_the_boundary's_plane_A": 1.46, "segregation_energy_eV": {"r²SCAN": -0.67, "PBEsol": -0.61, "RPBE": -0.6}}, "by_coverage": [{"guests_per_nm2": 0.88, "guests'_spacing_along_their_rows_and_between_those_A": [10.1, 11.3], "doubts": ["Some of these results are doubtful; see the notes after them."], "results": {"r²SCAN": {"specific_resistance_fOhm_m2": 1.72, "conductance_per_fOhm_m2": 0.2977, "perfect_crystal's_ballistic_conductance_per_fOhm_m2": 0.612, "percent_of_channels_reflected": 51.4, "program's_estimate_of_the_k_sum's_error_in_the_conductance_percent": 0.7}, "PBEsol": {"specific_resistance_fOhm_m2": 1.63, "conductance_per_fOhm_m2": 0.3082, "perfect_crystal's_ballistic_conductance_per_fOhm_m2": 0.621, "percent_of_channels_reflected": 50.4, "program's_estimate_of_the_k_sum's_error_in_the_conductance_percent": 0.7}, "LAK": {"specific_resistance_fOhm_m2": 1.81, "conductance_per_fOhm_m2": 0.2892, "perfect_crystal's_ballistic_conductance_per_fOhm_m2": 0.607, "percent_of_channels_reflected": 52.3, "program's_estimate_of_the_k_sum's_error_in_the_conductance_percent": 0.7}}, "clean_boundary's_specific_resistance_fOhm_m2": {"r²SCAN": 1.55, "PBEsol": 1.47, "LAK": 1.63}, "added_resistance_fOhm_m2": {"r²SCAN": 0.17, "PBEsol": 0.16, "LAK": 0.18}, "added_as_percent_of_the_clean": {"r²SCAN": 11, "PBEsol": 11, "LAK": 11}, "agreement": "All 3 methods with a value have it raise the resistance, by 11%.", "in_r²SCAN": {"guest's_neighbours_within_1.25_times_its_shortest_bonds_A": {"Ni": [2.25, 2.32, 2.45, 2.46, 2.5, 2.77]}, "widening_over_the_clean_boundary_A": 0.06, "grains'_slide_from_the_start_A": 0.03, "largest_change_in_a_distance_under_3.5_A_from_the_start_A": 0.04, "guest's_Bader_charge_e": "left out, as the program doubted its basins"}, "notes_on_the_results": {"doubts": ["In r²SCAN and PBEsol and LAK this cell or the clean one lacks the second, refined self-consistent run, so their difference is less sure."]}}, {"guests_per_nm2": 2.63, "guests'_spacing_along_their_rows_and_between_those_A": [6.1, 6.2], "doubts": ["Some of these results are doubtful; see the notes after them."], "results": {"r²SCAN": {"specific_resistance_fOhm_m2": 2.18, "conductance_per_fOhm_m2": 0.262, "perfect_crystal's_ballistic_conductance_per_fOhm_m2": 0.612, "percent_of_channels_reflected": 57.2, "program's_estimate_of_the_k_sum's_error_in_the_conductance_percent": 0.7}, "PBEsol": {"specific_resistance_fOhm_m2": 2.05, "conductance_per_fOhm_m2": 0.2729, "perfect_crystal's_ballistic_conductance_per_fOhm_m2": 0.621, "percent_of_channels_reflected": 56.0, "program's_estimate_of_the_k_sum's_error_in_the_conductance_percent": 0.7}, "LAK": {"specific_resistance_fOhm_m2": 2.29, "conductance_per_fOhm_m2": 0.254, "perfect_crystal's_ballistic_conductance_per_fOhm_m2": 0.607, "percent_of_channels_reflected": 58.2, "program's_estimate_of_the_k_sum's_error_in_the_conductance_percent": 0.7}}, "clean_boundary's_specific_resistance_fOhm_m2": {"r²SCAN": 1.55, "PBEsol": 1.47, "LAK": 1.63}, "added_resistance_fOhm_m2": {"r²SCAN": 0.63, "PBEsol": 0.58, "LAK": 0.66}, "added_as_percent_of_the_clean": {"r²SCAN": 41, "PBEsol": 40, "LAK": 41}, "agreement": "All 3 methods with a value have it raise the resistance, by 40% to 41%.", "in_r²SCAN": {"guest's_neighbours_within_1.25_times_its_shortest_bonds_A": {"Ni": [2.25, 2.31, 2.42, 2.55, 2.59, 2.8]}, "widening_over_the_clean_boundary_A": 0.19, "grains'_slide_from_the_start_A": 0.18, "largest_change_in_a_distance_under_3.5_A_from_the_start_A": 0.17, "guest's_Bader_charge_e": "left out, as the program doubted its basins"}, "notes_on_the_results": {"doubts": ["In r²SCAN and PBEsol and LAK this cell or the clean one lacks the second, refined self-consistent run, so their difference is less sure."]}}], "the_boundary": {"about": "In r²SCAN, for the clean boundary in the periodic bicrystal. A bond joins unlike atoms within 2.94 Å. An atom is disturbed if its neighbours lie, as a root mean square, over a tenth of the shortest bond from their places in either grain.", "lattice_constants_A": [5.111, 3.345, 5.569], "energy_J_m2": 0.748, "excess_volume_A3_per_A2": 0.21, "repeat's_area_A2": 38.1, "the_boundary's_plane_is": "a mirror", "disturbed_atoms_per_nm2": 36.8, "net_bonds_missing_per_nm2": 10.5, "shortest_distances_A": {"bicrystal": {"Ni–Ni": 2.59, "Ni–Si": 2.23, "Si–Si": 2.27}, "bulk": {"Ni–Ni": 2.64, "Ni–Si": 2.26, "Si–Si": 2.65}}}, "structure_at_2.63_guests_per_nm2": {"guest's_place_among_the_atoms_between_counted_from_0": 26, "repeat_in_the_plane_A": [[6.1081, 0.0, 0.0], [-1.8314, 6.2326, 0.0]], "lower_crystal": {"fills_the_heights_below_A": 2.593, "vectors_A": [[6.1081, 0.0, 0.0], [-1.8314, 6.2326, 0.0], [-1.8314, 1.2567, 2.5006]], "atoms_A": [["Ni", 1.71, 2.496, 7.461], ["Ni", 2.866, 6.221, 8.673], ["Ni", 5.005, 6.241, 10.229], ["Ni", 3.848, 2.516, 9.017], ["Si", 2.441, 5.724, 6.374], ["Si", 2.135, 4.043, 9.231], ["Si", 4.273, 3.013, 11.315], ["Si", 4.58, 4.694, 8.458]]}, "atoms_between_A": [["Ni", 4.389, 2.47, 2.724], ["Si", 2.139, 2.17, 3.457], ["Ni", 0.427, 3.704, 3.665], ["Si", 1.834, 5.464, 3.814], ["Si", 4.281, 4.462, 3.877], ["Ni", 1.409, -0.005, 4.02], ["Si", -0.304, 1.531, 4.212], ["Ni", 3.542, 1.226, 4.97], ["Ni", 2.578, 3.704, 5.229], ["Si", 0.31, 3.42, 5.951], ["Ni", -1.405, 4.939, 6.188], ["Si", 1.83, 0.473, 6.319], ["Si", 2.458, 5.706, 6.356], ["Ni", 5.698, 1.256, 6.476], ["Si", 3.98, 2.76, 6.774], ["Ni", 1.722, 2.467, 7.449], ["Ni", 0.731, 4.962, 7.717], ["Si", 4.579, 4.642, 8.488], ["Ni", 2.858, 6.165, 8.543], ["Si", 0.005, 1.68, 8.798], ["Si", 2.516, 0.743, 8.888], ["Ni", 3.899, 2.49, 9.107], ["Si", 2.143, 3.975, 9.176], ["Ni", -0.087, 3.658, 9.975], ["Ni", -0.984, 6.211, 10.123], ["Ni", 2.874, 1.146, 11.234], ["Cl", 2.906, 5.84, 11.328], ["Si", 0.728, 1.928, 11.428], ["Ni", 2.085, 3.68, 11.474], ["Si", 4.385, 2.941, 11.579], ["Si", 0.094, 5.047, 11.711], ["Ni", 5.207, 1.138, 12.904], ["Ni", 4.342, 4.707, 13.166], ["Si", 0.529, 5.12, 13.944], ["Ni", 2.223, 3.568, 14.151], ["Si", 0.814, 1.836, 14.184], ["Si", 4.429, 2.784, 14.267], ["Ni", 3.004, 1.045, 14.458], ["Si", 2.901, 5.771, 14.621], ["Ni", -0.96, 6.085, 15.36], ["Ni", 0.018, 3.577, 15.614], ["Si", 2.278, 3.895, 16.393], ["Ni", 4.001, 2.376, 16.595], ["Si", 2.587, 0.604, 16.712], ["Si", 0.142, 1.6, 16.763], ["Ni", 3.001, 6.08, 16.914], ["Si", 4.725, 4.55, 17.127], ["Ni", 0.864, 4.838, 17.879], ["Ni", 1.843, 2.348, 18.138], ["Si", 4.104, 2.657, 18.868], ["Ni", -0.298, 1.127, 19.07], ["Si", 2.582, 5.589, 19.216], ["Si", 1.961, 0.358, 19.28], ["Ni", -1.275, 4.828, 19.427], ["Si", 0.437, 3.297, 19.638], ["Ni", 2.694, 3.594, 20.367], ["Ni", 3.674, 1.105, 20.631], ["Si", -0.18, 1.397, 21.362], ["Ni", -0.296, 6.103, 21.576], ["Si", 4.405, 4.337, 21.724], ["Si", 1.959, 5.343, 21.782], ["Ni", 0.554, 3.575, 21.921], ["Si", 2.266, 2.046, 22.135], ["Ni", 4.523, 2.341, 22.87]], "upper_crystal": {"fills_the_heights_above_A": 23.0, "vectors_A": [[-6.1081, 0.0, 0.0], [1.8314, -6.2326, 0.0], [1.8314, -1.2567, 2.5006]], "atoms_A": [["Ni", 5.135, 6.117, 15.364], ["Ni", 3.978, 2.391, 16.576], ["Ni", 1.839, 2.371, 18.132], ["Ni", 2.996, 6.096, 16.92], ["Si", 4.403, 2.889, 14.278], ["Si", 4.71, 4.569, 17.135], ["Si", 2.571, 5.599, 19.218], ["Si", 2.265, 3.919, 16.362]]}}, "run_times": ["r²SCAN relaxation between two leads, in our DFT code (110 atoms): 18 s on one H200.", "r²SCAN relaxation of a bicrystal and its third vector, in our DFT code, 4 runs (80 to 240 atoms): 52 to 406 s each on 32 vCPUs (AMD EPYC, AMD EPYC 9755).", "r²SCAN relaxation between two leads, in our DFT code, 2 runs (110 to 330 atoms): 301 to 643 s each on 32 vCPUs (Intel Xeon).", "r²SCAN transmission in our DFT code (480 atoms): 533 s on one H100.", "PBEsol transmission in our DFT code (480 atoms): 425 s on one H100.", "LAK transmission in our DFT code (480 atoms): 645 s on one H100.", "r²SCAN transmission in our DFT code, 2 runs (160 atoms): 1,984 to 3,406 s each on 32 vCPUs (AMD EPYC 9755).", "PBEsol transmission in our DFT code, 2 runs (160 atoms): 1,015 to 1,284 s each on 32 vCPUs (Intel Xeon).", "LAK transmission in our DFT code, 2 runs (160 atoms): 1,857 to 3,006 s each on 32 vCPUs (AMD EPYC 9755, Intel Xeon)."]}